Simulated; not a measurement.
{"formula": "Y3Pt", "space_group": "Cmcm", "property": "electric field gradients and quadrupole couplings", "method": {"name": "r²SCAN", "program": "dft", "known_error": "These runs use the DFT code's usual PAW data, as the ground state did."}, "notes": ["The gradients are for atoms at rest. Vzz is the tensor's principal value of largest size. A site's number counts its element's sites in the structure's order.", "Spin–orbit coupling is left out, which can move the gradients at and beside Pt. In our tests it moved some heavy elements' by next to nothing, and Bi's in Bi₂Se₃ by over half.", "We haven't compared a gradient at Pt with measurement, so the known error doesn't cover it.", "The gradients are those of the magnetic state, whose order, uneven filling of the orbitals or slight distortion can give a site a gradient or an asymmetry that the structure's symmetry forbids. Where it makes a site's atoms differ, the largest is given.", "The remaining notes are on the crystal's structure and ground state.", "r²SCAN can give a metal moments that are too large, or that the real one lacks, and can choose the wrong order."], "caution": "Some of these results are doubtful; see the notes after them.", "structure": {"cell": {"a": 3.746, "b": 12.435, "c": 9.621}, "sites": [["Y", "4c", 0, 0.0759, 0.25], ["Y", "8f", 0, 0.3603, 0.0669], ["Pt", "4c", 0, 0.7551, 0.25]], "relaxed_in": "r²SCAN", "starting_structure": "a calculated one from the Alexandria database"}, "values": {"sites": {"Y1": {"Vzz_1e21_V_per_m2": 4.6, "asymmetry": 0.12}, "Y2": {"Vzz_1e21_V_per_m2": -1.99, "asymmetry": 0.89}, "Pt": {"Vzz_1e21_V_per_m2": 35.4, "asymmetry": 0.13, "Vzz_axis": "along a"}}}, "ground_state": {"method": "r²SCAN", "program": "dft", "energy_above_hull_meV_per_atom": 37, "magnetic_order": "ferromagnetic", "kind_of_order_is_decided_in_this_method": false}, "notes_on_the_results": {"notes": ["By Löwdin's projections in the DFT code, Pt's d orbitals hold 8.98 electrons, and dxy + dx²−y² − (dxz + dyz)/2 − dz² is −0.02, with z along the axis of Vzz. These counts move charge from anions to cations, so they compare only between sites with like neighbours, and to about 0.03 electron. A positive imbalance makes Vzz more positive, but uneven p orbitals, which aren't counted, often outweigh it.", "The gradient at Pt is what is left of large parts that cancel.", "At Y1 and Y2, a coarser mesh of k-points may change the gradient by up to a quarter, or by 0.04 × 10²¹ V/m² where it is small.", "Where the asymmetry is near 1, Vzz's sign and axis say little.", "The remaining notes are on the crystal's structure and ground state.", "The crystal lies 37 meV per atom above another structure of this formula, one from the Materials Project in space group Pnma.", "The magnetic order is undecided, since the lowest states are too close to rank with confidence."]}, "run_times": {"this_property": ["r²SCAN single point with electric field gradients (8 atoms, 1,800 k-points, spin-polarised): 91 s on 16 vCPUs (Intel Xeon).", "r²SCAN single point with electric field gradients on a coarser k-mesh as a check (8 atoms, 864 k-points, spin-polarised): 3.3 min on 16 vCPUs (Intel Xeon).", "r²SCAN single point, 2 runs (8 atoms, 432 k-points, spin-polarised): 32 s to 2.1 min each on 16 vCPUs (AMD EPYC).", "Together these used 2.0 vCPU-hours."]}}